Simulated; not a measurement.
{"formula": "Y2Co17", "space_group": "R-3m", "property": "surface energy and work function", "of": {"face": "(1 0 -1 1)", "termination": "half a plane of Co, with YCo2 at 0.97 Å beneath it as cut"}, "method": {"name": "r²SCAN on a slab", "program": "dft", "known_error": "In our r²SCAN tests on four faces of Fe and Ni, work functions were 0.25 to 1.0 eV too low, and Fe's mean surface energy matched measurement; other magnets' are untested."}, "notes": ["The slab was started in the crystal's magnetic order, and no other was tried at the face.", "The surface stress is rough: in our test on one face of a metal, it went from 0.8 to 1.9 N/m with the mesh and the thickness.", "The moments are sizes, for each element's outermost atoms, however deep those lie. Each is within a sphere whose radius is about 0.4 of its atom's shortest bond, so a change in that bond at the face changes the value by that alone.", "The cut leaves half of one plane on each side, and a face that ends in a whole plane can have very different values.", "The cut breaks 28.4 Co–Co (2.37 to 2.56 Å) and 28.4 Y–Co (2.95 to 3.21 Å) bonds per nm², for the two new faces together.", "The slab is bare and stoichiometric. A learned potential (PET-OMat) chose its cut and starting positions, from which r²SCAN relaxed it. A reconstruction may have been missed, and no other thickness was tried.", "The remaining notes are on the crystal's structure and ground state.", "r²SCAN can give a metal moments that are too large, or that the real one lacks, and can choose the wrong order."], "structure": {"cell": {"a": 8.266, "c": 12.099}, "sites": [["Y", "6c", 0, 0, 0.3437], ["Co", "6c", 0, 0, 0.0943], ["Co", "9d", 0.5, 0, 0.5], ["Co", "18f", 0.2904, 0, 0], ["Co", "18h", 0.1653, 0.8347, 0.1774]], "relaxed_in": "r²SCAN", "starting_structure": "a calculated one from the Materials Project", "slab": {"atoms": 76, "thickness_A": 12.3, "surface_cell": {"a": 6.25, "b": 12.5, "gamma": 82.8}}}, "values": {"surface_energy_J_per_m2": 2.03, "work_function_eV": 3.84, "tensile_surface_stress_averaged_over_directions_N_per_m": 1.5, "outer_atoms_move_out_from_slab_middle_A": {"Co": -0.09}, "moment_within_spheres_of_topmost_atoms_μB": {"Co": 2.05}, "their_moment_within_spheres_in_the_crystal_μB": {"Co": 1.9}}, "ground_state": {"method": "r²SCAN", "program": "dft", "energy_above_hull_meV_per_atom": 0, "magnetic_order": "ferromagnetic"}, "notes_on_the_results": {"notes": ["Another cut of this face gives 2.03 J/m², as the mean of its two sides."]}, "run_times": {"this_property": ["The learned potential PET-OMat, first guess at the structure, which DFT may not use (19 atoms): 8 s on 4 vCPUs (Intel Xeon).", "The learned potential PET-OMat, screening and relaxations of candidate slabs, 3 runs (at most 96 atoms): from 56 s (1 face) to 4.7 min (12 faces) on 16 vCPUs, summing to 6.6 min.", "r²SCAN relaxation in a fixed cell, 2 runs (spin-polarised, cell with vacuum): 2.6 min (38 atoms, 36 k-points, 6 steps) and 7.4 min (57 atoms, 30 k-points, 5 steps) on 16 vCPUs.", "r²SCAN relaxation in a fixed cell (76 atoms, 18 k-points, spin-polarised, cell with vacuum, 6 steps): 14 s on one H100 GPU.", "r²SCAN single point, 3 runs (spin-polarised): from 7 s (19 atoms, 891 k-points) to 10 s (38 atoms, 81 k-points, cell with vacuum) on one H100 GPU, summing to 26 s.", "r²SCAN single point, 4 runs (spin-polarised): from 3.8 min (19 atoms, 945 k-points) to 9.2 min (38 atoms, 495 k-points) on 16 vCPUs, summing to 25 min.", "r²SCAN relaxation in a fixed cell, 3 runs (57 atoms, spin-polarised, cell with vacuum): from 3.1 min (24 k-points, 6 steps) to 10 min (24 k-points, 8 steps) on 16 vCPUs, summing to 21 min.", "r²SCAN single point, 3 runs (57 atoms, spin-polarised, cell with vacuum): from 6.9 min (63 k-points) to 12 min (54 k-points) on 16 vCPUs (Intel Xeon), summing to 28 min.", "Together these used 24 vCPU-hours and 40 s of an H100.", "These runs were for 6 cuts of its faces together."]}}